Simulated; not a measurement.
{"formula": "CaZnO2", "space_group": "Pna2_1", "property": "point defect", "of": {"defect": "Ca vacancy"}, "method": {"name": "r²SCAN supercell at one k-point, searched from several starting structures in PBEsol, corrected for its size, and set against HSE06's band edges", "program": "VASP 6.6.1, with our DFT code for the band edges and the permittivity, and pydefect 0.10.1 for the correction", "known_error": "This sort of defect wasn't checked systematically, but donors' levels deeper than 0.1 eV were 0.4 eV from measured ones on average, and anion vacancies' 0.6 eV, and localised holes were up to 0.8 eV too deep; formation energies were 0.5 eV off for Schottky and Frenkel pairs, nearly all in halides, and a like calculation of neutral oxygen vacancies was 0.8 eV off."}, "notes": ["Charges from +4 to −2 were calculated, in a supercell of 64 atoms whose images lie 10.3 Å apart. There, at one mean-value k-point, away from Γ, VASP relaxed 40 defect structures with PBEsol, and then, with r²SCAN, the best at each charge that the defect held. A relaxation stops, often at its first step in the second functional, once it is predicted to gain under 4 meV more in the first or 8 meV in the second, and that gain is counted. One that runs out of steps may have up to 50 meV left. The size correction (after Kumagai and Oba) uses a static permittivity of 7.2 to 11.1 by axis.", "The remaining notes are on the crystal's structure and ground state.", "The gap in r²SCAN is typically 20 to 30% too narrow, by our tests."], "caution": "Some of these results are doubtful; see the notes after them.", "values": {"host_band_gap_eV": 3.84, "stable_charges": null, "transition_levels": [{"charges": "+3/+1", "above_valence_band_eV": 0.19, "below_conduction_band_eV": 3.65}, {"charges": "+1/0", "above_valence_band_eV": null, "below_conduction_band_eV": null}, {"charges": "0/-1", "above_valence_band_eV": null, "below_conduction_band_eV": null}, {"charges": "-1/-2", "above_valence_band_eV": 1.75, "below_conduction_band_eV": 2.09, "kind": "hole localised at the defect"}], "formation_energy_with_fermi_level_at_valence_band_top_eV": {"+4": 2.56, "+3": 2.05, "+2": 2.28, "+1": 2.44, "0": null, "-1": 4.05, "-2": 5.81}, "formation_energy_with_fermi_level_in_mid_gap_eV": 1.97, "growth_for_these_energies": {"favours_the_defect": "most", "chemical_potentials_from_elements_at_0_K_eV": {"Ca": -5.34}, "in_equilibrium_with": ["the phases into which the crystal would decompose, in its place", "O₂ gas at 1000 K and 1 bar", "solid CaO from the Materials Project"]}, "opposite_growth": {"chemical_potentials_from_elements_at_0_K_eV": {"Ca": -3.17}, "in_equilibrium_with": ["the phases into which the crystal would decompose, in its place", "elemental Zn", "solid CaO from the Materials Project", "solid ZnO from the Materials Project"], "adds_to_formation_energy_eV": 2.17}, "unpaired_electrons": {"+3": 1, "+1": 1, "0": 0, "-1": 1, "-2": 0}, "capture_of_a_carrier": {"charge_before": -1, "captures": "electron", "zero_phonon_line_eV": 2.09, "relaxation_energy_eV": 0.83, "mean_phonon_energy_meV": 53, "huang_rhys_factor": 15.7, "classical_barrier_to_nonradiative_capture_eV": 0.47, "emission_peak_if_radiative_eV": 1.26, "emission_width_at_300_K_eV": 0.56}}, "structure": {"cell": {"a": 6.136, "b": 7.158, "c": 5.151}, "sites": [["Ca", "4a", 0.1047, 0.1218, 0], ["Zn", "4a", 0.0729, 0.6293, 0.019], ["O", "4a", 0.047, 0.6073, 0.4016], ["O", "4a", 0.1031, 0.1405, 0.4508]], "relaxed_in": "r²SCAN", "starting_structure": "a calculated one from the Alexandria database"}, "ground_state": {"method": "r²SCAN", "program": "our DFT code", "energy_above_hull_meV_per_atom": 91, "magnetic_order": "none"}, "notes_on_the_results": {"notes": ["Aligned by the mean electrostatic potential, HSE06's valence-band top lies 0.80 eV below r²SCAN's, and its conduction-band bottom 0.34 eV above r²SCAN's, whose gap is 2.71 eV with the supercell's settings. Unless it is said below, a deep level stays put while those edges move, so its depth changes by that edge's shift.", "The level (+3/+1) takes more than one electron at once, but there the charge +2 lies 0.03 eV higher, so near that a negative U isn't shown. The charges' crossing (+1/−2) lies 1.12 eV above the valence-band top. At the level (−1/−2) the hole is localised on a single O (one with 2 Ca and 2 Zn neighbours). Its energy is taken from the orbital that it empties, in the distorted cell with that orbital filled, since r²SCAN would spread it out, and moves with the valence-band top from r²SCAN to HSE06.", "At a charge of −2, its 4 nearest O (at first 2.20 to 2.33 Å away) move by up to 0.6 Å outwards. At a charge of +1, with one unpaired electron and 86% of the atoms' spin on two O, one O atom nearby moves 2.7 Å, into the empty site, and then has 1 O at 1.38 Å. At a charge of +3, with one unpaired electron and 84% of the atoms' spin on three O, one O atom nearby moves 2.4 Å, into the empty site, and then has 2 O at 1.36 to 1.51 Å, while one other O atom moves 2.0 Å towards the site. At a charge of −1 the defect has the localised hole. 66% of its orbital is on one O, with 9% on one Zn and 7% on another O nearby. The first O's 2 bonds to Zn, of 1.87 to 1.94 Å, lengthen by between 0.02 and 0.06 Å, and its 2 bonds to Ca, of 2.14 to 2.91 Å, lengthen by between 0.14 and 0.63 Å. The O moves 0.56 Å relative to those neighbours.", "At a charge of +2 it or the atoms near it can rearrange, but the best such structure that was found misses being stable by 0.03 eV where it comes nearest: one O atom nearby moves 2.8 Å, into the empty site, and then has 1 O at 1.36 Å.", "These energies put the crystal 91 meV per atom above its competing phases of other formulas, so it is taken as level with them, which narrows the chemical potentials' range or fixes them.", "At a charge of −1 the defect can capture an electron from the conduction-band bottom, which frees 2.09 eV. The atoms then move, by 3.9 amu^½ Å in mass-weighted distance, and give 0.83 eV to phonons, so the emission peaks at 1.26 eV. Of that relaxation, 0.39 eV is the correction for the cell's size, mostly for the ions' polarisation beyond it. The motion and its forces are only those within the cell. By the forces that set off that motion, the phonons' mean energy is 53 meV, and so the Huang–Rhys factor is 16. That makes the band 0.49 eV wide at half its height in the cold, and 0.56 eV at 300 K. The two states' parabolas cross 0.47 eV up, which is the classical barrier to capture without light. Any error in HSE06's gap passes into these energies. Stiff modes rule the phonons' mean energy, so the Huang–Rhys factor is a lower bound. In our tests in GaN, this method's emission peaks were 0.15 to 0.9 eV too low.", "At a charge of 0 or above, the vacancy's holes can bond the anions around it in many ways. So further starting structures brought those anions together, or moved one towards the empty site. The most promising new structures, if any, were also relaxed in r²SCAN, and count where it finds them clearly lower. A still lower one isn't ruled out. That near the valence-band top, and at so high a charge, (+3/+1) may not lie in the gap at all, given the error of the correction for the cell's size.", "Where this defect's charge is +4, +3, +2 or +1, an atom has left its site, or a carrier lies some way off, so the defect has no clear centre. The size correction's point charge is then put at whichever of several places, among the defect's parts, makes the correction largest. One point charge describes so extended a defect only roughly, so those energies and their levels are less sure.", "The closed shell at a charge of 0 came out unstable beside a stable open one, from whose structure it wasn't started. So a lower form or spin of it may have been missed, and its energy and levels aren't settled. By this method a hole also traps itself in the perfect crystal, by 0.40 eV, so no more than the rest of its depth binds it to the defect.", "These numbers aren't settled, and are only for information. The charges that came out stable are +3, +1, −1 and −2. With the Fermi level at the valence-band top, the formation energy came out at 3.49 eV at a charge of 0. Counted from the valence-band top, the runs put the level (+1/−1) at 0.81 eV.", "O₂ is taken as no richer than at 1000 K and 1 bar, and all else is at 0 K. With the Fermi level less than 0.94 eV below the conduction-band bottom its energy is below zero, so it would form until it had pushed the Fermi level back. No growth is in equilibrium with so unstable a crystal. Its own atoms' chemical potentials are on average 0.09 eV higher than those that are used, and one element's may be many times that, which would shift the formation energies, but not the levels.", "At a charge of +4, where it isn't stable, the last carriers may be the band's own, which only so small a cell holds near the defect. The size correction reaches 2.6 eV, so the energy at a charge of +4 is less sure. The level (+3/+1) lies inside r²SCAN's own valence band, and would leave the gap if it moved with that edge to HSE06's. By this method, the last hole at a charge of +3 is bound hardly more deeply, if at all, than one that traps itself in the perfect crystal, which gains 0.40 eV with its self-interaction avoided. So it may belong or pass to the host, and that charge may not be stable. Its structure at a charge of 0 isn't described here, and may differ by bonds that are broken or made. Only the nearest neighbours are listed, so longer bonds may be left out. HSE06 often makes so wide a gap too narrow, by a few tenths of an eV or, in the widest, by over 2 eV, so levels may lie further from one edge or both than is given, and one just inside the true gap may be missed. The edges' error also passes into the formation energies of charged states, and of those with a shallow or localised carrier.", "The remaining notes are on the crystal's structure and ground state.", "Another structure of this formula, one built by analogy with a form of SrZnO₂, in space group Pnma, lies 57 meV per atom below the crystal."]}, "run_times": {"this_property": ["Our DFT code, r²SCAN single point (16 atoms, 48 k-points): 12 s on 4 vCPUs (AMD EPYC).", "Our DFT code, HSE06 single point with band energies (16 atoms, 54 k-points, bands at 1 k-point): 81 s on 16 vCPUs (AMD EPYC).", "Our DFT code, r²SCAN single point with band energies (16 atoms, 96 k-points, bands at 4 k-points): 17 s on 4 vCPUs (AMD EPYC).", "Our DFT code, r²SCAN DFPT Γ-point phonons, permittivity and Born charges with their ground state (16 atoms, 72 k-points, further k-points of its own for the field's response): 51 s on 16 vCPUs (AMD EPYC).", "pydefect, finite-size charge corrections, 50 runs: 1 to 4 s each on 4 vCPUs, summing to 1.9 min.", "Its runs, timed or not, include those on the perfect crystal, and any on an element, but not those behind its hull of competing phases."]}}